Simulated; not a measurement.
{"formula": "Zn2InAs2", "space_group": "P-3m1", "property": "orbital make-up of the electronic states", "method": {"name": "r²SCAN, with Löwdin's projections of the states", "program": "our DFT code", "known_error": "In our tests on 61 crystals, our DFT code and VASP agreed within 0.05 eV on a centre and 1 point on a share nine times in ten, but another choice of orbitals often changes a share by 10 to 60% of itself, and typically moves a centre by 0.1 eV, or by 0.3 for an early metal's d and 0.7 for a metal's p."}, "notes": ["Our DFT code projects the states on free atoms' orbitals, made orthogonal by Löwdin's method, and our own script averages over energy, so counts and shares are approximate.", "A shell's centre is the mean energy of the middle 80% of its filled states, over all its element's atoms, and its marks are the means around their 10% and 90% points. Its count includes its share of the bonds, so a formally empty shell has one too.", "In our tests against measurement (in arXiv:1505.05245 and arXiv:2007.11150), r²SCAN put the d states of Zn and Cd 1.6 to 3.2 eV too high.", "Energies are from the Fermi level, and states are counted down to −17 eV. A shell may have gaps between its marks, so its centre is a mean and needn't be a level. Weight in a distant band can pull a mark far out, and the centre too.", "Densities of states are of both spins, and are converged to about 5%, except beside narrow peaks and in dips. Those at the Fermi level are averaged over about 0.1 eV, so beside a steep edge they take in its tail.", "The rest of the states lies in shells that aren't named, such as most elements' outer s, or in no orbital, as between the atoms. Most metals' empty p shells aren't projected on, so their neighbours' counts and shares take in part of that weight.", "These states are calculated without spin–orbit coupling, which would split In 5p."], "structure": {"cell": {"a": 4.114, "c": 7.078}, "sites": [["Zn", "2d", "1/3", "2/3", 0.3792], ["In", "1a", 0, 0, 0], ["As", "2d", "1/3", "2/3", 0.7472]], "relaxed_in": "r²SCAN", "starting_structure": "a calculated one from the Alexandria database"}, "values": {"filled_shells": {"Zn 3d": {"electrons_per_atom": 10.0, "centre_eV": -7.55, "lower_mark_eV": -7.8, "upper_mark_eV": -7.2}, "In 5s": {"electrons_per_atom": 1.4, "centre_eV": -4.3, "lower_mark_eV": -9.0, "upper_mark_eV": -0.4}, "In 5p": {"electrons_per_atom": 1.4, "centre_eV": null, "lower_mark_eV": null, "upper_mark_eV": -1.6}, "As 4s": {"electrons_per_atom": 1.7, "centre_eV": -11.05, "lower_mark_eV": -12.3, "upper_mark_eV": -5.1}, "As 4p": {"electrons_per_atom": 4.3, "centre_eV": -3.19, "lower_mark_eV": -6.6, "upper_mark_eV": -0.9}}, "states_at_the_fermi_level_per_eV_per_atom": 0.23, "mean_states_per_eV_per_atom_in_ranges_from_the_fermi_level": {"−1.5 to 0 eV": 0.32, "−0.3 to 0 eV": 0.31, "0 to 0.3 eV": 0.21, "0 to 1.5 eV": 0.17}, "shares_at_the_fermi_level_percent": {"As 4p": 42, "In 5s": 32, "In 5p": 5, "As 4s": 2, "Zn 3d": 1, "the rest": 18}, "states_at_the_fermi_level_per_eV_per_atom_of_its_element": {"Zn 3d": 0.007, "In 5s": 0.37, "In 5p": 0.058, "As 4s": 0.013, "As 4p": 0.25}}, "ground_state": {"method": "r²SCAN", "program": "our DFT code", "energy_above_hull_meV_per_atom": 90, "magnetic_order": "none"}, "notes_on_the_results": {"notes": ["Part of In 5p lies far down, among the s bands, which pull its lower mark down to −11.9 eV, and can pull its centre too, which comes out at −5.81 eV, so neither is given as a value.", "Within 1.5 eV of the Fermi level the density of states, per eV and atom and averaged over about 0.1 eV, is highest (0.41) at the lower end of that range. Within 1.5 eV of the Fermi level it is lowest (0.11) at +0.95 eV."]}, "run_times": {"this_property": ["Our DFT code, r²SCAN single point with density of states (5 atoms, 500 k-points, 3,240-point k-mesh for the density of states): 27 s on 4 vCPUs (AMD EPYC)."]}}